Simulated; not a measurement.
{"material": "amorphous Ta₅₂Al₂₈Ti₂₀ oxide", "family": "amorphous high-κ oxides", "design": {"base": "Ta", "second": "Ti", "second_percent": 20, "third": "Al", "third_percent": 28, "fourth": null, "fourth_percent": 0, "nitrogen": 0}, "nominal_atomic_percent": {"Al": 8.97, "O": 67.95, "Ta": 16.67, "Ti": 6.41}, "method": "One cell of this glass, which learned potentials quenched from the melt and DFT then relaxed. One cell's values scatter about the glass's. Springs kept the hot anions from pairing. So fast a quench leaves more disorder than a real glass has, and the composition may really crystallise or unmix. VASP then calculated the cells in r²SCAN+rVV10 at one k-point, without spin. A cell counts as relaxed if no force is over 0.15 eV/Å. A learned potential proposes how the ions follow a strain or a field, and directions in which it slides are pinned. That can leave one cell's modulus a fifth too high. The moduli are Voigt's averages, an upper bound. Neighbours are counted within 1.32 times the cation's usual distance to its three nearest anions, and their means are over the cations. The mean bond length averages each kind of bond's median. The formation energy is from the elements' crystals and molecules, whose runs had their own cutoff and k-meshes, with no correction. The electrons' responses are plain r²SCAN's. The spectrum is of independent electrons on a finer mesh, with the empty bands raised by HSE06's shift. Tauc's line is fitted where α is 30,000 to 200,000 per cm, and no gap is given where it ends well below the cells' lowest transitions. The index is at 633 nm, from ε∞ in a finite field, with that spectrum's dispersion.", "check_against_measurements": {"summary": "Against measurements on dense films and bulk glasses of oxides and oxynitrides, this method's mean error, and its root-mean-square error in a change, were: density 1% low and 5% (45 cases); Young's modulus 18% low and 21% (29 cases); index 1% high and 3% (34 cases); dielectric constant κ 3% low and 37% (76 cases); Tauc gap 13% low and 23% (31 cases, and 1 with no value). Over amorphous materials of all sorts, they were 1% high and 2% for 50 bond lengths, and 1% high and 13% for 53 coordination numbers. No formation energy or thermal conductivity was compared.", "properties": {"density": {"bar": "met", "least_change_taken_as_resolved": "12%"}, "Young's modulus": {"bar": "missed, with an error in a change of 21% (23% among films), against a bar of 11% and 64% for predicting no change", "least_change_taken_as_resolved": "26%"}, "refractive index": {"bar": "missed, with an error in a change of 4.1% among films, against a bar of 3.5% and 19% for predicting no change", "least_change_taken_as_resolved": "7%"}, "dielectric constant κ": {"bar": "missed, with an error in a change of 37% (45% among films), against a bar of 15% and 90% for predicting no change", "least_change_taken_as_resolved": "57%"}, "Tauc gap": {"bar": "missed, with an error in a change of 23%, against a bar of 9% and 39% for predicting no change", "least_change_taken_as_resolved": "26%"}, "mean bond length": {"bar": "missed, with an error in a change of 2.7% among films, against a bar of 2% and 22% for predicting no change", "least_change_taken_as_resolved": "4%"}, "mean coordination number": {"bar": "missed, with an error in a change of 13% (15% among films), against a bar of 10% and 69% for predicting no change", "least_change_taken_as_resolved": "17%"}}}, "atoms_in_the_cell": {"Al": 9, "O": 68, "Ta": 17, "Ti": 6}, "density_g_per_cm3": 5.828, "youngs_modulus_gpa": 80.455, "mean_coordination": 5.031, "mean_bond_length_angstrom": 1.895, "formation_energy_ev_per_atom": -3.097, "static_dielectric_constant": 15.257, "refractive_index": 2.007, "tauc_gap_ev": 4.527, "bulk_modulus_gpa": 58.186, "shear_modulus_gpa": 31.687, "electronic_dielectric_constant": 3.876, "hse06_gap_between_levels_at_gamma_ev": 4.695, "failures": [], "structure_from_the_learned_potential": {"cubic_cell_side_angstrom": 11.044, "positions_angstrom": {"Al": [[8.212, 10.417, 2.792], [4.767, 3.532, 6.337], [8.088, 6.029, 1.138], [10.458, 4.651, 6.414], [7.46, 0.395, 11.025], [7.981, 3.765, 10.811], [0.591, 4.187, 4.199], [2.96, 5.424, 2.772], [8.543, 2.351, 1.909]], "O": [[6.353, 4.213, 6.694], [7.558, 2.081, 0.437], [7.318, 6.387, 7.57], [2.691, 10.766, 1.4], [7.142, 10.254, 1.332], [6.828, 4.683, 1.038], [8.527, 5.598, 10.471], [4.203, 5.221, 6.195], [4.906, 2.789, 4.752], [2.278, 1.321, 6.085], [1.542, 5.46, 1.688], [2.244, 4.731, 4.219], [0.451, 7.735, 3.482], [3.437, 6.851, 3.682], [8.961, 8.928, 3.446], [2.521, 1.362, 3.282], [10.522, 0.776, 7.042], [8.164, 6.643, 5.093], [5.615, 7.642, 5.458], [0.062, 10.239, 1.989], [1.811, 1.672, 8.712], [8.694, 10.11, 6.377], [2.447, 8.335, 0.665], [4.916, 1.967, 2.084], [6.339, 0.277, 9.677], [6.151, 5.098, 4.116], [6.375, 8.389, 9.295], [2.194, 2.905, 0.914], [3.517, 9.975, 8.919], [0.057, 3.57, 8.048], [4.416, 2.474, 7.706], [7.221, 1.506, 6.675], [5.834, 10.042, 7.117], [9.125, 8.021, 9.027], [9.202, 0.726, 2.095], [2.537, 4.156, 8.919], [5.383, 8.85, 2.999], [7.17, 10.933, 4.13], [5.93, 5.833, 9.825], [0.434, 4.964, 10.538], [7.454, 2.8, 3.182], [8.948, 3.804, 6.363], [0.961, 10.38, 10.442], [9.375, 3.697, 1.003], [0.129, 3.359, 2.775], [3.205, 5.922, 10.755], [0.693, 10.497, 4.949], [4.788, 9.534, 11.032], [3.552, 1.011, 10.579], [4.338, 4.544, 2.129], [0.125, 7.675, 0.925], [3.005, 7.854, 5.948], [4.608, 3.487, 10.503], [1.024, 7.039, 9.195], [9.068, 10.859, 10.495], [7.915, 3.345, 9.119], [11.003, 1.929, 0.156], [10.24, 5.861, 7.71], [0.374, 9.451, 7.788], [0.417, 3.236, 5.653], [2.555, 9.364, 3.516], [1.482, 5.544, 6.82], [10.596, 5.497, 4.799], [7.43, 7.597, 0.619], [5.009, 6.933, 1.205], [10.268, 8.077, 6.078], [4.132, 10.377, 5.102], [9.093, 6.276, 2.525]], "Ta": [[1.442, 6.663, 0.059], [0.434, 3.64, 0.969], [10.597, 7.704, 7.989], [5.699, 3.402, 3.187], [0.812, 1.988, 7.14], [5.387, 9.918, 8.963], [3.467, 2.529, 9.293], [4.146, 8.497, 4.511], [1.232, 8.841, 2.181], [10.614, 0.14, 0.367], [7.112, 10.875, 5.976], [5.868, 8.594, 1.214], [2.463, 0.136, 4.63], [4.905, 5.233, 0.228], [9.66, 7.242, 4.004], [6.552, 6.034, 5.716], [7.503, 6.841, 9.325]], "Ti": [[1.015, 5.027, 8.585], [2.831, 10.188, 10.702], [2.744, 6.073, 5.612], [7.715, 3.165, 7.376], [10.607, 10.015, 6.291], [3.285, 1.504, 1.49]]}}, "structure_relaxed_by_dft": {"cubic_cell_side_angstrom": 11.018, "positions_angstrom": {"Al": [[8.182, 10.389, 2.779], [4.739, 3.518, 6.331], [8.094, 6.012, 1.147], [10.409, 4.639, 6.396], [7.418, 0.418, 10.98], [7.972, 3.76, 10.771], [0.604, 4.17, 4.196], [2.959, 5.424, 2.769], [8.515, 2.358, 1.914]], "O": [[6.323, 4.198, 6.696], [7.533, 2.097, 0.439], [7.303, 6.403, 7.559], [2.616, 10.701, 1.4], [7.123, 10.24, 1.305], [6.818, 4.678, 1.037], [8.529, 5.583, 10.45], [4.174, 5.207, 6.194], [4.864, 2.768, 4.747], [2.303, 1.362, 6.085], [1.537, 5.437, 1.682], [2.254, 4.72, 4.212], [0.494, 7.763, 3.471], [3.451, 6.854, 3.656], [8.939, 8.912, 3.43], [2.519, 1.363, 3.273], [10.454, 0.786, 7.023], [8.165, 6.622, 5.061], [5.624, 7.617, 5.451], [0.031, 10.221, 2.015], [1.785, 1.642, 8.715], [8.654, 10.08, 6.323], [2.478, 8.301, 0.646], [4.901, 1.942, 2.062], [6.282, 0.318, 9.646], [6.111, 5.079, 4.11], [6.38, 8.393, 9.344], [2.194, 2.873, 0.868], [3.464, 9.92, 8.891], [0.022, 3.553, 8.035], [4.391, 2.457, 7.697], [7.173, 1.493, 6.643], [5.824, 9.978, 7.13], [9.127, 8.03, 9.018], [9.17, 0.729, 2.075], [2.511, 4.12, 8.913], [5.398, 8.831, 2.987], [7.132, 10.922, 4.089], [5.938, 5.81, 9.788], [0.43, 4.949, 10.513], [7.43, 2.798, 3.188], [8.884, 3.824, 6.301], [0.915, 10.295, 10.436], [9.361, 3.695, 1.013], [0.16, 3.319, 2.778], [3.21, 5.908, 10.724], [0.717, 10.488, 4.948], [4.754, 9.526, 11.016], [3.534, 0.97, 10.571], [4.315, 4.522, 2.114], [0.152, 7.695, 0.925], [3.003, 7.838, 5.939], [4.62, 3.455, 10.475], [1.025, 7.012, 9.172], [9.013, 10.843, 10.445], [7.932, 3.327, 9.085], [10.967, 1.914, 0.152], [10.202, 5.853, 7.689], [0.386, 9.44, 7.745], [0.4, 3.232, 5.648], [2.584, 9.377, 3.54], [1.478, 5.524, 6.823], [10.599, 5.497, 4.787], [7.443, 7.576, 0.616], [5.016, 6.913, 1.199], [10.257, 8.057, 6.037], [4.184, 10.371, 5.099], [9.119, 6.261, 2.515]], "Ta": [[1.443, 6.649, 0.064], [0.429, 3.626, 0.97], [10.586, 7.697, 7.963], [5.668, 3.39, 3.184], [0.8, 1.974, 7.132], [5.352, 9.895, 8.966], [3.453, 2.498, 9.294], [4.163, 8.479, 4.501], [1.28, 8.883, 2.156], [10.544, 0.134, 0.381], [7.053, 10.83, 5.936], [5.867, 8.578, 1.197], [2.498, 0.156, 4.645], [4.908, 5.21, 0.217], [9.688, 7.245, 3.993], [6.569, 6.009, 5.71], [7.514, 6.846, 9.325]], "Ti": [[0.994, 5.002, 8.577], [2.78, 10.132, 10.644], [2.726, 6.066, 5.61], [7.691, 3.14, 7.345], [10.571, 10.01, 6.256], [3.264, 1.471, 1.489]]}}, "run_times": ["melt and quench on the learned potential PET-MAD-S 1.6 (with VASP's single points, to correct its pressure), 6 runs (100 to 103 atoms): 3,232 to 6,723 s each on 4 vCPUs (AMD EPYC, Intel Xeon).", "r²SCAN+rVV10 relaxation in VASP, 6 runs (100 to 103 atoms): 343 to 2,572 s each on 16 vCPUs (AMD EPYC, Intel Xeon).", "r²SCAN response to a field in VASP, 4 runs (100 to 103 atoms): 913 to 1,736 s each on 16 vCPUs (AMD EPYC, Intel Xeon).", "r²SCAN+rVV10 force constants in VASP, 4 runs (100 to 103 atoms): 535 to 821 s each on 16 vCPUs (AMD EPYC).", "r²SCAN+rVV10 elastic constants in VASP, 6 runs (100 to 103 atoms): 516 to 1,811 s each on 16 vCPUs (AMD EPYC, Intel Xeon).", "HSE06 levels in VASP, 4 runs (100 to 103 atoms): 161 to 293 s each on 16 vCPUs (AMD EPYC, Intel Xeon).", "r²SCAN optical spectrum in VASP, 4 runs (100 to 103 atoms): 418 to 976 s each on 16 vCPUs (AMD EPYC, Intel Xeon)."]}